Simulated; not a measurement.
{"formula": "LaMg11In", "space_group": "C2/m", "property": "relaxed structure and formation energy", "method": {"name": "r²SCAN", "program": "dft", "known_error": "On alloys and other crystals with few anions or none in our tests, it missed measured formation enthalpies by 0.05 eV per atom and volumes by 1.5% on average. Its competing phases and elements may have used any of our builds. Put on one zero, their energies agreed within 0.13 meV per atom in nine of ten, but about one magnetic run in fifty ended in another state."}, "notes": ["A learned potential took the relaxation's first steps, and DFT finished it. No distortion of lower symmetry was looked for, except any that an order of spins or orbitals brings, so the crystal may be unstable against one.", "The hull is built from a list of measured and predicted phases of these elements, in the same method. Most of those were relaxed by a learned potential and then loosely by DFT, which in a few left the potential's cell as it was.", "The states at the Fermi level are averaged over about 0.1 eV.", "A label such as Mg1 counts that element's sites, in the structure's order.", "The formation energy is relative to double hcp La, hcp Mg and tetragonal In.", "Our list of phases has no other structure of this formula, so none was compared."], "values": {"formation_energy_eV_per_atom": -0.117, "energy_above_hull_meV_per_atom": 10, "cohesive_energy_eV_per_atom": 2.05, "band_gap_eV": 0.0, "states_at_fermi_level_per_eV_per_atom": 0.37, "unenhanced_sommerfeld_coefficient_mJ_per_K2_per_mol_of_atoms": 0.87, "density_g_per_cm3": 2.78, "volume_Å3_per_atom": 23.96, "magnetic_order": "none", "dimensions_of_bonding": 3, "is_polar": false, "nearest_neighbours_Å": {"Mg–In": 2.94, "Mg–Mg": 2.94, "La–Mg": 3.63}, "neighbours": {"La": "18 Mg at 3.63 to 3.94 Å and 2 In at 3.92 Å", "Mg1": "2 In at 2.94 Å, 8 Mg (4 at 2.98 and 4 at 3.14 Å) and 2 La at 3.90 Å [icosahedron]", "Mg2": "10 Mg at 2.94 to 3.15 Å and 2 La at 3.94 Å [icosahedron]", "Mg3": "1 In at 2.98 Å, 9 Mg at 2.98 to 3.32 Å and 2 La at 3.66 and 3.69 Å [distorted icosahedron]", "Mg4": "12 Mg at 3.02 to 3.67 Å, 1 In at 3.16 Å and 1 La at 3.63 Å", "In": "10 Mg (2 at 2.94, 4 at 2.98 and 4 at 3.16 Å) and 2 La at 3.92 Å [icosahedron]"}, "lowest_mixture_of_other_formulas": [{"formula": "Mg", "share_of_atoms": 0.538}, {"formula": "LaMg12", "space_group": "I4/mmm", "share_of_atoms": 0.25, "formation_energy_eV_per_atom": -0.069, "structure_is_from": "the Materials Project"}, {"formula": "La3Mg4In4", "space_group": "Immm", "share_of_atoms": 0.211, "formation_energy_eV_per_atom": -0.523, "structure_is_from": "Alexandria"}], "energy_above_that_mixture_meV_per_atom": 10}, "structure": {"cell": {"a": 5.89, "b": 14.6, "c": 7.804, "beta": 111.84}, "sites": [["La", "2a", 0, 0, 0], ["Mg", "2c", 0, 0, 0.5], ["Mg", "4e", 0.25, 0.25, 0], ["Mg", "8j", 0.1085, 0.3933, 0.2146], ["Mg", "8j", 0.1736, 0.1764, 0.3539], ["In", "2d", 0, 0.5, 0.5]], "relaxed_in": "r²SCAN", "before_relaxation": {"source": "a calculated one from the Alexandria database", "space_group": "C2/m", "cell": {"a": 5.958, "b": 14.585, "c": 7.819, "beta": 112.1}, "sites": [["La", "2a", 0, 0, 0], ["Mg", "2c", 0, 0, 0.5], ["Mg", "4e", 0.25, 0.25, 0], ["Mg", "8j", 0.1089, 0.3933, 0.2135], ["Mg", "8j", 0.1732, 0.1764, 0.3527], ["In", "2d", 0, 0.5, 0.5]]}}, "notes_on_the_results": {"notes": ["The relaxed crystal is itself among the listed phases, one from Alexandria.", "No moments survive from a start with parallel spins."]}, "run_times": {"relaxation_and_ground_state": ["The learned potential PET-MAD, first guess at the structure, which DFT may not use (13 atoms): 13 s on 4 vCPUs (AMD EPYC).", "r²SCAN single point, 2 runs (13 atoms): 12 s (120 k-points, light settings) and 20 s (36 k-points, spin-polarised) on 4 vCPUs (AMD EPYC).", "r²SCAN single point, 2 runs (13 atoms): 12 s (120 k-points, spin-polarised, light settings) and 13 s (375 k-points) on 16 vCPUs (AMD EPYC).", "r²SCAN relaxation, 2 runs (13 atoms, 4 steps): 10 s (160 k-points) and 21 s (375 k-points) on 16 vCPUs (AMD EPYC).", "r²SCAN single point with band energies (13 atoms, 192 k-points, bands at 243 k-points): 13 s on 16 vCPUs (AMD EPYC).", "Together these used 21 vCPU-minutes."]}}